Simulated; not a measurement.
{"formula": "ThSiTe", "space_group": "I4/mmm", "property": "phonon-limited electrical resistivity", "method": {"name": "An attempt at harmonic phonons and their coupling to the electrons by linear response in PBEsol, with spin–orbit coupling", "program": "dft", "known_error": "In our tests on 16 heavy metals it gave 0.6 to 1.3 times the measured resistivities, and typically 0.85 times."}, "notes": ["The second relaxation and the linear response have no dispersion forces.", "The second relaxation has no spin–orbit coupling.", "It's in PBEsol since we don't run r²SCAN's linear response with spin–orbit coupling.", "The remaining notes are on the crystal's structure and ground state.", "A real form can lie above another if it is made at high pressure or temperature. DFT can also misrank two forms, as r²SCAN puts rutile above anatase, and hcp Co above bcc."], "caution": "The crystal's structure or ground state is in some doubt; see the notes after the results.", "values": {"resistivity_300K_microohm_cm": null}, "structure": {"cell": {"a": 4.155, "c": 18.462}, "sites": [["Th", "4e", 0, 0, 0.1206], ["Si", "4c", 0, 0.5, 0], ["Te", "4e", 0, 0, 0.3109]], "relaxed_in": "r²SCAN+rVV10", "starting_structure": "a calculated one from the Materials Project"}, "ground_state": {"method": "r²SCAN+rVV10", "program": "dft", "energy_above_hull_meV_per_atom": 30, "magnetic_order": "none"}, "notes_on_the_results": {"notes": ["No value is given. In PBEsol it has an imaginary harmonic phonon, of 18.5i meV at Γ. The crystal may distort, or be held by its atoms' own motion, or the functional may be wrong. Over the two modes of that frequency, Si has 100% of the atoms' mean square displacement. That displacement is 100% in the plane of a and b. Of the mean square motion between Si and its nearest neighbours (Si and Th), 40% is along the bonds and the rest across them. For the linear response, the crystal was first relaxed again in PBEsol, where its volume is 3.4% smaller.", "The remaining notes are on the crystal's structure and ground state.", "The crystal lies 30 meV per atom above another structure of this formula, one from our own calculations in space group Imm2."]}, "run_times": {"this_property": ["PBEsol single point, 2 runs (6 atoms): 7 s (64 k-points) and 13 s (576 k-points) on 4 vCPUs (Intel Xeon).", "PBEsol relaxation (6 atoms, 243 k-points, 5 steps): 17 s on 4 vCPUs (Intel Xeon).", "PBEsol+SOC DFPT electron–phonon coupling with its ground state, Boltzmann resistivity and Eliashberg equations, stopped early after an imaginary phonon (6 atoms, 243 k-points, 9-point q-mesh): 2.7 min on 60 vCPUs (Intel Xeon).", "Together these used 2.8 vCPU-hours."]}}